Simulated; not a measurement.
{"formula": "Zn2MnO3", "space_group": "Cc", "property": "Bader charges", "method": {"name": "r²SCAN+U (U = 1.7 eV on Mn), with Bader's analysis of the density", "program": "our DFT code", "known_error": "In our tests on over 100 crystals, our DFT code's and VASP's mean charges of an element differed by 0.01 e in the median, and by about 0.3 e at most, in perchlorates, where our DFT code's match a calculation with all the electrons."}, "notes": ["A Bader charge is not an oxidation state: in a salt it's usually smaller, and in an alloy it also counts how the atoms share the space.", "Our own script averages the atoms' charges, and gives any maximum of the density on a bond between two like atoms of a non-metal or metalloid to those atoms.", "The remaining notes are on the crystal's structure and ground state.", "In our tests on oxides of divalent Mn or Ni, the gap in r²SCAN with a U was mostly too narrow, by up to 1.8 eV.", "r²SCAN+U can choose the wrong magnetic order, or give one to a crystal that really has none."], "structure": {"cell": {"a": 5.656, "b": 9.817, "c": 5.626, "beta": 109.21}, "sites": [["Zn", "4a", 0.0001, 0.0839, -0.0004], ["Zn", "4a", 0, 0.247, 0.5], ["Mn", "4a", 0.0005, 0.4172, 0.9979], ["O", "4a", 0.115, 0.0819, 0.371], ["O", "4a", 0.13, 0.2447, 0.8721], ["O", "4a", 0.1317, 0.4099, 0.3817]], "relaxed_in": "r²SCAN+U (U = 1.7 eV on Mn)", "starting_structure": "a calculated one from the Alexandria database"}, "values": {"mean_charges_e": {"Zn": 1.27, "Mn": 1.44, "O": -1.33}, "mean_basin_volumes_Å3": {"Zn": 10.6, "Mn": 11.8, "O": 13.6}}, "ground_state": {"method": "r²SCAN+U", "program": "our DFT code", "energy_above_hull_meV_per_atom": 19, "magnetic_order": "antiferromagnetic"}, "run_times": {"this_property": ["Our DFT code, r²SCAN+U single point with Bader charges (12 atoms, 294 k-points, spin-polarised): 61 s on 16 vCPUs (AMD EPYC)."]}}